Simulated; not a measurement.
{"formula": "La2FeCo", "space_group": "R3m", "property": "electric field gradients and quadrupole couplings", "method": {"name": "r²SCAN+rVV10", "program": "dft", "known_error": "In our tests on 74 crystals, none a known magnet or with a U, 83 quadrupole couplings lay typically 10% from the measured ones, but small ones can be far off, and in four salts with nearly degenerate d orbitals Fe's Mössbauer splittings were mostly 1.6 to 3 times too large."}, "notes": ["The gradients are for atoms at rest. Vzz is the tensor's principal value of largest size. A coupling is the size of eQVzz/h, for the isotope's tabulated quadrupole moment Q (Stone, IAEA, INDC(NDS)-0833, 2021). A site's number counts its element's sites in the structure's order.", "The gradients are those of the magnetic state, whose order, uneven filling of the orbitals or slight distortion can give a site a gradient or an asymmetry that the structure's symmetry forbids. Where it makes a site's atoms differ, the largest is given. An NQR line leaves out the hyperfine field of that order, which would split it.", "The remaining notes are on the crystal's structure and ground state.", "r²SCAN puts the magnetic metals Cr, Fe and Co too low in energy beside many of their compounds, so one that has been made can seem unstable, most of all where that element is among its competing phases.", "r²SCAN+rVV10 can give a metal moments that are too large, or that the real one lacks, and can choose the wrong order."], "caution": "Some of these results are doubtful; see the notes after them.", "values": {"sites": {"La1": {"Vzz_1e21_V_per_m2": 1.96, "asymmetry": 0.0, "isotope": "139La", "quadrupole_coupling_size_MHz": 9.77, "highest_NQR_line_MHz": 2.09}, "La2": {"Vzz_1e21_V_per_m2": 2.12, "asymmetry": 0.0, "isotope": "139La", "quadrupole_coupling_size_MHz": 10.6, "highest_NQR_line_MHz": 2.26}, "Fe": {"Vzz_1e21_V_per_m2": 3.87, "asymmetry": 0.0}, "Co": {"Vzz_1e21_V_per_m2": 3.42, "asymmetry": 0.0, "Vzz_axis": "along c", "isotope": "59Co", "quadrupole_coupling_size_MHz": 34.7, "highest_NQR_line_MHz": 7.44}}}, "structure": {"cell": {"a": 4.04, "c": 21.995}, "sites": [["La", "3a", 0, 0, 0], ["La", "3a", 0, 0, 0.1761], ["Fe", "3a", 0, 0, 0.421], ["Co", "3a", 0, 0, 0.7546]], "relaxed_in": "r²SCAN+rVV10", "starting_structure": "a calculated one from the Alexandria database"}, "ground_state": {"method": "r²SCAN+rVV10", "program": "dft", "energy_above_hull_meV_per_atom": 179, "magnetic_order": "ferromagnetic"}, "notes_on_the_results": {"notes": ["By Löwdin's projections, Co's d orbitals hold 7.84 electrons, and dxy + dx²−y² − (dxz + dyz)/2 − dz² is 0.00, with z along the axis of Vzz. These counts move charge from anions to cations, so they compare only between sites with like neighbours, and to about 0.03 electron. A positive imbalance makes Vzz more positive, but uneven p orbitals, which aren't counted, often outweigh it.", "At La1, La2 and Fe, a coarser mesh of k-points may change the gradient by up to a quarter, or by 0.04 × 10²¹ V/m² where it is small."]}, "run_times": {"this_property": ["r²SCAN+rVV10 single point with electric field gradients, 2 runs (4 atoms, spin-polarised): 88 s (4,000 k-points) and 3.5 min (10,800 k-points) on 16 vCPUs (AMD EPYC).", "r²SCAN+rVV10 single point (4 atoms, 2,704 k-points, spin-polarised): 61 s on 16 vCPUs (AMD EPYC).", "Together these used 95 vCPU-minutes."]}}